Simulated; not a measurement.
{"material": "amorphous Si₀.₉Ho₀.₁O₁.₉₅ on Si", "family": "amorphous insulators on silicon, germanium and other cubic channels", "design": {"channel": "Si", "host": "Si", "guest": "Ho", "share": 0.1, "nitrogen": 0}, "what": "one periodic stack of amorphous Si₀.₉Ho₀.₁O₁.₉₅ and Si(001), with two interfaces", "formula": "Ho4O98Si126", "method": "A stack is periodic, with two abrupt interfaces on Si(001), and has no native oxide, interlayer, hydrogen or fixed charge. The insulator has just enough extra anions to take the electrons of the faces' cut bonds. The insulator was melted and quenched between the faces by the learned potential PET-MAD, with every mass set to 25 u, under restraints that keep the channel whole, its back bonds free of anions, the anions apart and the film unpolarised. Then r²SCAN relaxed it for up to about eight steps at one k-point, with the channel's inner planes held, and lined up the two sides by the potentials at their atoms. The insulator's edges are medians over 6 cells of the glass alone, which PET-MAD quenched and r²SCAN relaxed. They are from PBE0 with 1/ε∞ of exact exchange, in one snapshot of PET-MAD's zero-point and 300 K vibrations. The channel's edges are HSE06's at r²SCAN's lattice, with the valence edge raised as spin–orbit coupling raises r²SCAN's. The code is our DFT code, but for the channel's lattice and spin–orbit shift and the glass's ε∞, which are VASP's.", "check_against_measurements": {"summary": "This method failed its check, against internal photoemission from one group on 12 channels and photoemission from seven groups on silicon. Between channels, a change in the insulator's conduction edge over the channel's valence edge was 0.68 eV off (root mean square), where 0.5 was allowed and predicting no change gives 0.70. A change of insulator was 0.69 eV off for electrons, against 0.64, and 0.87 for holes, against 0.92. Without silica, both were about twice as far off as predicting no change. Against internal photoemission, the conduction edges of insulators other than silica lay 0.5 eV too low on silicon, on average, and 0.5 eV too high on germanium. Barriers for holes were 0.7 eV too high on average, and Al₂O₃'s and HfO₂'s on silicon 0.9 to 2.3 eV too high. Nine of the alloy channels weren't compared, SiGe among them. The channel's gap, which the barrier for electrons subtracts, is unchecked, as are the density, the permittivity and the bonds.", "properties": {}}, "known_limit": "Where our DFT code holds a lanthanide's 4f shell in the core, it uses pslibrary's PAW files with an added f projector. That projector was set by agreement with VASP, so a repeat in VASP isn't wholly independent.", "caveats": ["The potential feels no long-range field, and it sets where the ions near the interface end up, and so the interface's dipole. Melting eight pairs again in r²SCAN moved their mean barriers by up to 0.7 eV, and the standard errors leave that out.", "A stack has a gap if r²SCAN gives it over 0.3 eV at its one k-point. The others are averaged in, and the mean is unsound if they are the majority.", "The learned potential treated Ho as Y. DFT has Ho with its 4f shell in the core, so the edges leave out any 4f levels.", "By our own rule, a cell is partly crystallised if its cations' strongest Bragg peak is over half a perfect crystal's. Glassy ones have 0.15 to 0.4 of it, and some lie between.", "The hybrid's gaps of these glasses can miss those of real films by about 2 eV either way. Silica's is 9.9 eV against a measured 8.9 (Afanas'ev and Stesmans, 2000)."], "against_photoemission": "This very pair wasn't compared. In the check's SiO₂ on Si, the insulator's conduction edge over the channel's valence edge is 0.11 eV below the median of 3 series of measurements (whose values span 0.2 eV), and the barrier for holes is 1.13 eV above the median of 5 series of measurements (whose values span 0.5 eV). This design may miss by another amount.", "this_stack": {"electron_barrier_ev": 2.522, "hole_barrier_ev": 5.059, "r2scan_gap_at_one_k_point_ev": 0.62}, "mean_of_all_stacks": {"electron_barrier_ev": 2.979, "hole_barrier_ev": 4.605, "percent_with_a_gap": 50.0}, "partly_crystallised": false, "strongest_bragg_peak_of_the_cations": 0.23, "mean_atom_of_the_channel_faces": {"bonds_to_insulator_anions": 2.062, "bonds_to_insulator_cations": 0.0, "bonds_along_the_face": 0.0, "share_with_under_four_bonds": 0.0}, "largest_force_left_ev_angstrom": 0.097, "quench_ps": 13.8, "structure_from_learned_potential": {"lattice_angstrom": [[10.88, 0.0, 0.0], [0.0, 10.88, 0.0], [0.0, 0.0, 32.277]], "sites_fractional": [["Si", 0.0088, 0.0249, 0.4374], ["Si", 0.2073, 0.2445, 0.4284], ["Si", 0.9715, 0.4681, 0.4213], ["Si", 0.2714, 0.7795, 0.4141], ["Si", 0.499, 0.9707, 0.4205], ["Si", 0.7618, 0.2657, 0.4169], ["Si", 0.5085, 0.5378, 0.4249], ["Si", 0.7331, 0.7255, 0.4182], ["Si", 0.1184, 0.373, 0.3784], ["Si", 0.3752, 0.1342, 0.3891], ["Si", 0.113, 0.8868, 0.3801], ["Si", 0.372, 0.6256, 0.3775], ["Si", 0.6135, 0.3826, 0.3826], ["Si", 0.8778, 0.1186, 0.3796], ["Si", 0.6339, 0.8721, 0.376], ["Si", 0.8759, 0.6181, 0.3793], ["Si", 0.9972, 0.2456, 0.3365], ["Si", 0.2514, 0.007, 0.3402], ["Si", 0.0001, 0.7505, 0.3382], ["Si", 0.2472, 0.4975, 0.3374], ["Si", 0.4945, 0.251, 0.3406], ["Si", 0.754, 0.0017, 0.3361], ["Si", 0.5005, 0.7495, 0.3358], ["Si", 0.7459, 0.497, 0.3376], ["Si", 0.125, 0.125, 0.2949], ["Si", 0.375, 0.375, 0.2949], ["Si", 0.125, 0.625, 0.2949], ["Si", 0.375, 0.875, 0.2949], ["Si", 0.625, 0.125, 0.2949], ["Si", 0.875, 0.375, 0.2949], ["Si", 0.625, 0.625, 0.2949], ["Si", 0.875, 0.875, 0.2949], ["Si", 0.0, 0.0, 0.2528], ["Si", 0.25, 0.25, 0.2528], ["Si", 0.0, 0.5, 0.2528], ["Si", 0.25, 0.75, 0.2528], ["Si", 0.5, 0.0, 0.2528], ["Si", 0.75, 0.25, 0.2528], ["Si", 0.5, 0.5, 0.2528], ["Si", 0.75, 0.75, 0.2528], ["Si", 0.125, 0.375, 0.2107], ["Si", 0.375, 0.125, 0.2107], ["Si", 0.125, 0.875, 0.2107], ["Si", 0.375, 0.625, 0.2107], ["Si", 0.625, 0.375, 0.2107], ["Si", 0.875, 0.125, 0.2107], ["Si", 0.625, 0.875, 0.2107], ["Si", 0.875, 0.625, 0.2107], ["Si", 0.0, 0.25, 0.1685], ["Si", 0.25, 0.0, 0.1685], ["Si", 0.0, 0.75, 0.1685], ["Si", 0.25, 0.5, 0.1685], ["Si", 0.5, 0.25, 0.1685], ["Si", 0.75, 0.0, 0.1685], ["Si", 0.5, 0.75, 0.1685], ["Si", 0.75, 0.5, 0.1685], ["Si", 0.125, 0.125, 0.1264], ["Si", 0.375, 0.375, 0.1264], ["Si", 0.125, 0.625, 0.1264], ["Si", 0.375, 0.875, 0.1264], ["Si", 0.625, 0.125, 0.1264], ["Si", 0.875, 0.375, 0.1264], ["Si", 0.625, 0.625, 0.1264], ["Si", 0.875, 0.875, 0.1264], ["Si", 0.9985, 0.9999, 0.0861], ["Si", 0.2464, 0.2488, 0.0843], ["Si", 0.0002, 0.4969, 0.0832], ["Si", 0.2534, 0.7456, 0.0836], ["Si", 0.5014, 0.9984, 0.0852], ["Si", 0.7526, 0.2527, 0.0822], ["Si", 0.5041, 0.501, 0.0808], ["Si", 0.7462, 0.755, 0.0871], ["Si", 0.1185, 0.3669, 0.0393], ["Si", 0.3709, 0.1153, 0.0447], ["Si", 0.126, 0.8762, 0.0461], ["Si", 0.373, 0.6268, 0.0371], ["Si", 0.6432, 0.3837, 0.0364], ["Si", 0.8729, 0.1162, 0.0423], ["Si", 0.6312, 0.8807, 0.0433], ["Si", 0.8708, 0.6324, 0.0473], ["Si", 0.0231, 0.2032, 0.0008], ["Si", 0.2333, 0.0007, 0.0005], ["Si", 0.9773, 0.7748, 0.0087], ["Si", 0.2704, 0.4637, 0.9994], ["Si", 0.4844, 0.2618, 0.0094], ["Si", 0.7691, 0.9795, 0.9959], ["Si", 0.5254, 0.7456, 0.0017], ["Si", 0.7457, 0.557, 0.994], ["O", 0.4208, 0.5149, 0.6169], ["Si", 0.893, 0.4657, 0.799], ["O", 0.0222, 0.573, 0.8992], ["O", 0.7727, 0.5235, 0.8218], ["Si", 0.745, 0.9011, 0.8307], ["Si", 0.1975, 0.8793, 0.489], ["O", 0.2735, 0.7283, 0.6611], ["O", 0.5341, 0.5444, 0.69], ["O", 0.7932, 0.86, 0.6894], ["Si", 0.1865, 0.2382, 0.7709], ["O", 0.5946, 0.1757, 0.8947], ["O", 0.431, 0.5136, 0.4681], ["O", 0.3013, 0.1524, 0.7607], ["O", 0.5086, 0.1879, 0.9667], ["O", 0.7428, 0.1658, 0.7392], ["O", 0.3895, 0.3878, 0.5367], ["Si", 0.3078, 0.421, 0.9084], ["Si", 0.5061, 0.2973, 0.5366], ["O", 0.5024, 0.3215, 0.6585], ["O", 0.087, 0.743, 0.6039], ["O", 0.6216, 0.3835, 0.5214], ["O", 0.4673, 0.7473, 0.6096], ["O", 0.735, 0.9642, 0.7862], ["Si", 0.9468, 0.6502, 0.9315], ["Si", 0.465, 0.1712, 0.9192], ["O", 0.5683, 0.9592, 0.4659], ["Si", 0.5527, 0.5149, 0.7394], ["Si", 0.9813, 0.89, 0.8821], ["O", 0.4793, 0.9943, 0.754], ["O", 0.2139, 0.5274, 0.5133], ["O", 0.4168, 0.0301, 0.9128], ["O", 0.9175, 0.1202, 0.6685], ["O", 0.054, 0.2399, 0.8893], ["Si", 0.832, 0.2218, 0.6493], ["Si", 0.9121, 0.3271, 0.5604], ["O", 0.623, 0.6405, 0.9857], ["O", 0.8272, 0.1492, 0.8887], ["O", 0.4948, 0.9562, 0.5423], ["O", 0.2092, 0.3804, 0.758], ["O", 0.9807, 0.7164, 0.7156], ["O", 0.2886, 0.9273, 0.7993], ["Si", 0.3336, 0.0025, 0.7558], ["Si", 0.55, 0.2097, 0.6295], ["O", 0.6711, 0.962, 0.87], ["Si", 0.4022, 0.8096, 0.6496], ["O", 0.2026, 0.4248, 0.8712], ["O", 0.0523, 0.8803, 0.6642], ["O", 0.3873, 0.3712, 0.9998], ["O", 0.3862, 0.8739, 0.4206], ["Ho", 0.6395, 0.9717, 0.7197], ["O", 0.712, 0.0527, 0.5234], ["O", 0.1109, 0.8394, 0.8603], ["Si", 0.4424, 0.4572, 0.6622], ["Si", 0.6629, 0.628, 0.8162], ["O", 0.454, 0.0949, 0.6348], ["O", 0.2856, 0.9149, 0.6267], ["Si", 0.066, 0.6707, 0.7524], ["O", 0.812, 0.7724, 0.4598], ["O", 0.8999, 0.2712, 0.6065], ["O", 0.4026, 0.5329, 0.9015], ["O", 0.0332, 0.6936, 0.9705], ["Si", 0.7001, 0.495, 0.5429], ["O", 0.1711, 0.2441, 0.8206], ["O", 0.0459, 0.3705, 0.5408], ["O", 0.0702, 0.9254, 0.4707], ["O", 0.8575, 0.3658, 0.7646], ["O", 0.7225, 0.0254, 0.9495], ["Si", 0.4821, 0.6166, 0.5865], ["Si", 0.9336, 0.8535, 0.7], ["O", 0.138, 0.1122, 0.9878], ["O", 0.6853, 0.8183, 0.5263], ["O", 0.6215, 0.5708, 0.5772], ["O", 0.111, 0.1332, 0.4362], ["Si", 0.1672, 0.8154, 0.6416], ["O", 0.825, 0.4475, 0.5634], ["O", 0.3078, 0.0872, 0.569], ["Si", 0.3886, 0.0536, 0.5289], ["O", 0.0074, 0.0085, 0.9116], ["O", 0.3118, 0.4518, 0.6867], ["O", 0.9729, 0.9556, 0.7334], ["O", 0.3984, 0.7834, 0.896], ["O", 0.2973, 0.9881, 0.4956], ["O", 0.921, 0.744, 0.5368], ["O", 0.0611, 0.1974, 0.748], ["Si", 0.6157, 0.9448, 0.5133], ["O", 0.5477, 0.6249, 0.848], ["O", 0.8286, 0.5747, 0.9514], ["O", 0.6886, 0.1673, 0.641], ["Si", 0.7025, 0.0746, 0.9014], ["Si", 0.7976, 0.1391, 0.4947], ["Ho", 0.1159, 0.6208, 0.8447], ["Si", 0.4146, 0.652, 0.8698], ["O", 0.6182, 0.6383, 0.4346], ["O", 0.8765, 0.8741, 0.9901], ["O", 0.6202, 0.6186, 0.7679], ["O", 0.8616, 0.2327, 0.5261], ["O", 0.9459, 0.2132, 0.9574], ["O", 0.2714, 0.9154, 0.96], ["O", 0.4137, 0.5049, 0.7579], ["Si", 0.3133, 0.0725, 0.6189], ["Si", 0.2825, 0.4864, 0.7346], ["O", 0.4948, 0.8424, 0.9643], ["O", 0.0253, 0.4942, 0.4681], ["O", 0.9892, 0.406, 0.833], ["O", 0.3028, 0.6483, 0.8384], ["O", 0.6311, 0.3887, 0.742], ["O", 0.7279, 0.7558, 0.8268], ["Si", 0.1017, 0.326, 0.8532], ["O", 0.1908, 0.6045, 0.7382], ["O", 0.3713, 0.2838, 0.9077], ["O", 0.8644, 0.3676, 0.4316], ["O", 0.2403, 0.7577, 0.4642], ["Si", 0.791, 0.7321, 0.5072], ["Ho", 0.1002, 0.0829, 0.6929], ["Si", 0.1172, 0.4204, 0.4993], ["O", 0.8038, 0.3343, 0.6831], ["O", 0.9862, 0.5771, 0.7833], ["Si", 0.1483, 0.9008, 0.8117], ["O", 0.5448, 0.2532, 0.582], ["O", 0.711, 0.2068, 0.4607], ["O", 0.4128, 0.6263, 0.5421], ["O", 0.1015, 0.7722, 0.7877], ["Si", 0.7547, 0.3107, 0.7303], ["O", 0.8872, 0.9245, 0.8451], ["O", 0.2472, 0.9601, 0.718], ["Si", 0.3942, 0.8912, 0.931], ["Si", 0.3625, 0.516, 0.5129], ["O", 0.199, 0.3187, 0.4737], ["O", 0.0693, 0.0209, 0.8101], ["Si", 0.051, 0.7642, 0.5569], ["O", 0.4943, 0.8655, 0.6807], ["Ho", 0.9081, 0.0827, 0.7774], ["O", 0.7477, 0.5919, 0.5083], ["O", 0.1636, 0.8272, 0.5357], ["O", 0.2326, 0.4554, 0.9505], ["Si", 0.9596, 0.1504, 0.9121], ["O", 0.2101, 0.1449, 0.6415], ["O", 0.897, 0.0587, 0.4701], ["O", 0.9142, 0.7812, 0.9079], ["O", 0.4592, 0.1758, 0.511]]}, "structure_after_r2scan": {"lattice_angstrom": [[10.88, 0.0, 0.0], [0.0, 10.88, 0.0], [0.0, 0.0, 32.277]], "sites_fractional": [["Si", 0.0071, 0.0257, 0.4327], ["Si", 0.2068, 0.2444, 0.4266], ["Si", 0.9746, 0.4698, 0.4192], ["Si", 0.2732, 0.7821, 0.4141], ["Si", 0.5, 0.9738, 0.4192], ["Si", 0.7635, 0.2704, 0.4157], ["Si", 0.5115, 0.5417, 0.4235], ["Si", 0.7351, 0.7285, 0.417], ["Si", 0.1212, 0.3742, 0.377], ["Si", 0.3755, 0.1357, 0.3889], ["Si", 0.1135, 0.888, 0.3809], ["Si", 0.3721, 0.6277, 0.3774], ["Si", 0.6136, 0.3851, 0.3826], ["Si", 0.8772, 0.123, 0.3792], ["Si", 0.636, 0.8759, 0.3754], ["Si", 0.8779, 0.621, 0.3787], ["Si", 0.9977, 0.247, 0.3357], ["Si", 0.2516, 0.0067, 0.3401], ["Si", 0.0025, 0.7526, 0.3378], ["Si", 0.2492, 0.4992, 0.3366], ["Si", 0.4956, 0.2521, 0.3402], ["Si", 0.756, 0.0045, 0.3354], ["Si", 0.5018, 0.7512, 0.3357], ["Si", 0.7471, 0.4984, 0.3374], ["Si", 0.125, 0.125, 0.2949], ["Si", 0.375, 0.375, 0.2949], ["Si", 0.125, 0.625, 0.2949], ["Si", 0.375, 0.875, 0.2949], ["Si", 0.625, 0.125, 0.2949], ["Si", 0.875, 0.375, 0.2949], ["Si", 0.625, 0.625, 0.2949], ["Si", 0.875, 0.875, 0.2949], ["Si", 0.0, 0.0, 0.2528], ["Si", 0.25, 0.25, 0.2528], ["Si", 0.0, 0.5, 0.2528], ["Si", 0.25, 0.75, 0.2528], ["Si", 0.5, 0.0, 0.2528], ["Si", 0.75, 0.25, 0.2528], ["Si", 0.5, 0.5, 0.2528], ["Si", 0.75, 0.75, 0.2528], ["Si", 0.125, 0.375, 0.2107], ["Si", 0.375, 0.125, 0.2107], ["Si", 0.125, 0.875, 0.2107], ["Si", 0.375, 0.625, 0.2107], ["Si", 0.625, 0.375, 0.2107], ["Si", 0.875, 0.125, 0.2107], ["Si", 0.625, 0.875, 0.2107], ["Si", 0.875, 0.625, 0.2107], ["Si", 0.0, 0.25, 0.1685], ["Si", 0.25, 0.0, 0.1685], ["Si", 0.0, 0.75, 0.1685], ["Si", 0.25, 0.5, 0.1685], ["Si", 0.5, 0.25, 0.1685], ["Si", 0.75, 0.0, 0.1685], ["Si", 0.5, 0.75, 0.1685], ["Si", 0.75, 0.5, 0.1685], ["Si", 0.125, 0.125, 0.1264], ["Si", 0.375, 0.375, 0.1264], ["Si", 0.125, 0.625, 0.1264], ["Si", 0.375, 0.875, 0.1264], ["Si", 0.625, 0.125, 0.1264], ["Si", 0.875, 0.375, 0.1264], ["Si", 0.625, 0.625, 0.1264], ["Si", 0.875, 0.875, 0.1264], ["Si", 0.9983, 0.9992, 0.0859], ["Si", 0.2467, 0.2474, 0.0839], ["Si", 0.0009, 0.496, 0.083], ["Si", 0.2536, 0.7451, 0.0834], ["Si", 0.5017, 0.9981, 0.085], ["Si", 0.7526, 0.2526, 0.0821], ["Si", 0.5045, 0.5006, 0.0806], ["Si", 0.7479, 0.7536, 0.0868], ["Si", 0.1186, 0.3655, 0.0382], ["Si", 0.3717, 0.1145, 0.0438], ["Si", 0.1255, 0.8746, 0.0455], ["Si", 0.373, 0.6254, 0.0364], ["Si", 0.6435, 0.3835, 0.0357], ["Si", 0.8722, 0.1156, 0.0417], ["Si", 0.631, 0.8791, 0.0431], ["Si", 0.8724, 0.6311, 0.0463], ["Si", 0.0241, 0.2002, 0.0002], ["Si", 0.2326, 0.9995, 0.0003], ["Si", 0.9772, 0.7745, 0.0073], ["Si", 0.273, 0.4607, 0.9989], ["Si", 0.486, 0.2606, 0.0084], ["Si", 0.7695, 0.9762, 0.9958], ["Si", 0.5263, 0.743, 0.0015], ["Si", 0.7453, 0.5563, 0.9937], ["O", 0.4267, 0.5187, 0.6159], ["Si", 0.8945, 0.46, 0.7986], ["O", 0.0203, 0.5711, 0.8977], ["O", 0.7741, 0.5181, 0.8213], ["Si", 0.7468, 0.8958, 0.8294], ["Si", 0.1985, 0.8885, 0.4877], ["O", 0.2838, 0.7295, 0.6592], ["O", 0.5388, 0.5428, 0.6894], ["O", 0.7983, 0.8558, 0.6886], ["Si", 0.1866, 0.2282, 0.77], ["O", 0.5942, 0.1683, 0.8931], ["O", 0.4351, 0.5168, 0.4671], ["O", 0.2988, 0.1388, 0.7599], ["O", 0.5139, 0.1858, 0.9656], ["O", 0.7507, 0.1577, 0.7367], ["O", 0.3955, 0.3933, 0.5365], ["Si", 0.3095, 0.417, 0.9084], ["Si", 0.5119, 0.3025, 0.5343], ["O", 0.5125, 0.323, 0.6554], ["O", 0.0976, 0.7465, 0.6021], ["O", 0.625, 0.389, 0.5174], ["O", 0.4771, 0.7497, 0.6078], ["O", 0.7362, 0.9584, 0.7846], ["Si", 0.9443, 0.6481, 0.9302], ["Si", 0.4664, 0.1667, 0.9189], ["O", 0.5703, 0.9629, 0.4647], ["Si", 0.5572, 0.5062, 0.7382], ["Si", 0.981, 0.8842, 0.8802], ["O", 0.4821, 0.9861, 0.7523], ["O", 0.2185, 0.5298, 0.5118], ["O", 0.417, 0.0258, 0.9125], ["O", 0.9301, 0.1147, 0.6647], ["O", 0.053, 0.232, 0.8874], ["Si", 0.8447, 0.2192, 0.647], ["Si", 0.919, 0.3248, 0.5576], ["O", 0.6241, 0.6405, 0.9837], ["O", 0.8276, 0.142, 0.8878], ["O", 0.4958, 0.962, 0.541], ["O", 0.2135, 0.3663, 0.7538], ["O", 0.9883, 0.7117, 0.7136], ["O", 0.2933, 0.9126, 0.7977], ["Si", 0.3362, 0.9902, 0.7547], ["Si", 0.5617, 0.2121, 0.6263], ["O", 0.6748, 0.9551, 0.869], ["Si", 0.4117, 0.8119, 0.6477], ["O", 0.2038, 0.4199, 0.871], ["O", 0.0596, 0.8788, 0.6631], ["O", 0.3901, 0.3685, 0.9955], ["O", 0.3897, 0.8745, 0.4204], ["Ho", 0.6453, 0.9688, 0.7191], ["O", 0.7123, 0.0584, 0.5223], ["O", 0.1099, 0.8306, 0.8584], ["Si", 0.4493, 0.4569, 0.6603], ["Si", 0.6638, 0.6227, 0.8158], ["O", 0.4658, 0.0972, 0.6315], ["O", 0.2951, 0.9171, 0.6254], ["Si", 0.0698, 0.6615, 0.7509], ["O", 0.815, 0.7761, 0.4586], ["O", 0.9116, 0.2722, 0.6046], ["O", 0.4057, 0.5272, 0.9003], ["O", 0.0319, 0.6963, 0.968], ["Si", 0.7051, 0.4964, 0.5403], ["O", 0.1719, 0.2417, 0.8194], ["O", 0.0509, 0.3734, 0.5384], ["O", 0.0728, 0.9332, 0.4691], ["O", 0.8598, 0.3582, 0.7648], ["O", 0.7216, 0.0199, 0.9488], ["Si", 0.4882, 0.6185, 0.5849], ["Si", 0.9392, 0.8487, 0.6986], ["O", 0.138, 0.1095, 0.9856], ["O", 0.6875, 0.8231, 0.525], ["O", 0.6264, 0.5701, 0.5752], ["O", 0.1051, 0.1406, 0.4359], ["Si", 0.1763, 0.8163, 0.6405], ["O", 0.8266, 0.441, 0.5607], ["O", 0.3112, 0.094, 0.5685], ["Si", 0.3904, 0.0604, 0.5277], ["O", 0.0092, 0.0024, 0.9093], ["O", 0.3182, 0.4471, 0.6844], ["O", 0.9773, 0.9508, 0.732], ["O", 0.3959, 0.7795, 0.8957], ["O", 0.299, 0.9974, 0.4941], ["O", 0.9251, 0.7517, 0.5362], ["O", 0.0602, 0.1885, 0.7474], ["Si", 0.617, 0.9498, 0.5121], ["O", 0.5478, 0.6247, 0.847], ["O", 0.8274, 0.5717, 0.9503], ["O", 0.7002, 0.1706, 0.6378], ["Si", 0.7024, 0.0684, 0.9011], ["Si", 0.8019, 0.1374, 0.4924], ["Ho", 0.1155, 0.6127, 0.8439], ["Si", 0.4142, 0.6485, 0.8697], ["O", 0.6204, 0.6424, 0.4343], ["O", 0.8767, 0.8726, 0.9876], ["O", 0.6223, 0.6091, 0.7674], ["O", 0.8739, 0.2264, 0.5239], ["O", 0.9464, 0.2082, 0.9562], ["O", 0.2705, 0.913, 0.9598], ["O", 0.418, 0.4913, 0.7562], ["Si", 0.3226, 0.0758, 0.6182], ["Si", 0.2869, 0.4756, 0.7326], ["O", 0.495, 0.8383, 0.9636], ["O", 0.0308, 0.4978, 0.4658], ["O", 0.9933, 0.4045, 0.8324], ["O", 0.3017, 0.6429, 0.8383], ["O", 0.6376, 0.3808, 0.7385], ["O", 0.7319, 0.7504, 0.8243], ["Si", 0.1035, 0.3213, 0.853], ["O", 0.1936, 0.5927, 0.7369], ["O", 0.3717, 0.2791, 0.907], ["O", 0.8678, 0.3704, 0.4305], ["O", 0.2428, 0.7639, 0.4646], ["Si", 0.7948, 0.7381, 0.5061], ["Ho", 0.1071, 0.077, 0.6928], ["Si", 0.1225, 0.4234, 0.4969], ["O", 0.8185, 0.3283, 0.6824], ["O", 0.9857, 0.5703, 0.7811], ["Si", 0.1526, 0.8897, 0.8105], ["O", 0.5573, 0.2576, 0.5791], ["O", 0.7151, 0.2114, 0.4598], ["O", 0.4165, 0.6308, 0.541], ["O", 0.1042, 0.7619, 0.7863], ["Si", 0.7631, 0.3031, 0.7288], ["O", 0.8908, 0.9222, 0.8417], ["O", 0.2512, 0.9484, 0.7164], ["Si", 0.3931, 0.8875, 0.9311], ["Si", 0.3669, 0.5199, 0.5117], ["O", 0.2053, 0.3224, 0.4715], ["O", 0.0779, 0.0123, 0.807], ["Si", 0.0547, 0.7736, 0.5562], ["O", 0.5053, 0.8688, 0.6781], ["Ho", 0.9123, 0.0712, 0.7774], ["O", 0.7558, 0.5968, 0.5076], ["O", 0.1639, 0.841, 0.5351], ["O", 0.2322, 0.4557, 0.9495], ["Si", 0.9596, 0.144, 0.9114], ["O", 0.2223, 0.1437, 0.6438], ["O", 0.8918, 0.0504, 0.4668], ["O", 0.909, 0.7764, 0.9046], ["O", 0.4611, 0.1819, 0.5094]]}, "definitions": "The barrier for holes is the channel's valence edge less the insulator's, and that for electrons is the insulator's conduction edge less the channel's. By our own rule, the glass's valence edge passes over one filled level for every 20 anions, which in oxides usually puts it 0.2 to 0.7 eV under the highest, and with nitrogen can put it further. Its conduction edge passes over up to as many empty levels that are spread over fewer than ten atoms.", "run_times": ["r²SCAN and HSE06 on the channel's crystal in our DFT code (8 atoms): 26 s on 16 vCPUs (Intel Xeon).", "melt, quench and vibrations of the glass with PET-MAD, 6 runs (115 atoms): 1,109 to 2,383 s each on 4 vCPUs (AMD EPYC, Intel Xeon).", "r²SCAN relaxation of the glass in our DFT code, 6 runs (115 atoms): 134 to 605 s each on 16 vCPUs (AMD EPYC, Intel Xeon).", "levels of the glass in our DFT code, once with HSE06 and twice with dielectric-dependent PBE0, 6 runs (115 atoms): 195 to 886 s each on 16 vCPUs (AMD EPYC, Intel Xeon).", "melt and quench of the insulator on the channel with PET-MAD, 10 runs (228 atoms): 553 to 1,497 s each on 16 vCPUs (AMD EPYC, Intel Xeon).", "r²SCAN relaxation of the stack in our DFT code, 10 runs (228 atoms): 93 to 312 s each on 16 vCPUs (AMD EPYC, Intel Xeon)."]}